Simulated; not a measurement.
{"formula": "La6Bi5Sb", "space_group": "C2/m", "property": "band gap", "method": {"name": "HSE06, without phonons or spin–orbit coupling, but for the values that name the coupling", "program": "dft", "known_error": "In our tests HSE06 closed several narrow gaps, of up to 0.3 eV, and an optical one of 0.75 eV. A zero can also be false where the real crystal has a lower symmetry."}, "values": {"band_gap_eV": 0.0, "band_gap_with_spin_orbit_eV": 0.0}, "structure": {"cell": {"a": 8.095, "b": 14.017, "c": 8.095, "beta": 109.45}, "sites": [["La", "4i", 0.2523, 0, 0.7489], ["La", "8j", 0.2481, 0.3347, 0.7485], ["Bi", "2a", 0, 0, 0], ["Bi", "4g", 0, 0.3325, 0], ["Bi", "4h", 0, 0.1666, 0.5], ["Sb", "2d", 0, 0.5, 0.5]], "relaxed_in": "r²SCAN+rVV10", "starting_structure": "a calculated one from the Alexandria database"}, "ground_state": {"method": "r²SCAN+rVV10", "program": "dft", "energy_above_hull_meV_per_atom": 1, "band_gap_eV": 0.0, "band_gap_with_spin_orbit_eV": 0.0, "magnetic_order": "none"}, "notes_on_the_results": {"notes": ["The valence and conduction bands overlap, by at least 0.41 eV.", "When HSE06 is made self-consistent with spin–orbit coupling, any gap is still under 0.05 eV.", "The remaining notes are on the crystal's structure and ground state.", "Spin–orbit coupling takes the ground state's density of states at the Fermi level from 0.08 to 0.15 per eV per atom."]}, "run_times": {"this_property": ["HSE06 single point with band energies (12 atoms, 36 k-points, bands at 5 k-points): 25 s on 32 vCPUs (AMD EPYC).", "HSE06+SOC single point (12 atoms, 36 k-points): 5.1 min on 32 vCPUs (Intel Xeon).", "Together these used 3.0 vCPU-hours."]}}